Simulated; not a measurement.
{"formula": "Cd3(AsO4)2", "space_group": "P2_1/c", "property": "point defect", "of": {"defect": "As vacancy", "site_is_one_of": [["As", "4e", 0.082, 0.6366, 0.8922], ["As", "4e", 0.3931, 0.0877, 0.187]]}, "method": {"name": "r²SCAN supercell at one k-point, searched from several starting structures in PBEsol, corrected for its size, and set against HSE06's band edges", "program": "VASP 6.6.1, with our DFT code for the band edges and the permittivity, and pydefect 0.10.1 for the correction"}, "notes": ["Charges from +3 to −5 were calculated, in a supercell of 104 atoms whose images lie 10.6 Å apart. There, at one mean-value k-point, away from Γ, VASP relaxed 69 defect structures with PBEsol, and then, with r²SCAN, the best at each charge that the defect held. A relaxation stops, often at its first step in the second functional, once it is predicted to gain under 4 meV more in the first or 8 meV in the second, and that gain is counted. One that runs out of steps may have up to 50 meV left. The size correction (after Kumagai and Oba) uses a static permittivity of 10.3 to 11.6 by axis.", "Only the nearest neighbours are listed, so longer bonds may be left out.", "The remaining notes are on the crystal's structure and ground state.", "The gap of an oxide of Zn, Cd, In or tetravalent Sn in r²SCAN is often half the real one."], "caution": "Some of these results are doubtful; see the notes after them.", "values": {"stable_charges": null, "transition_levels": null, "formation_energy_with_fermi_level_at_valence_band_top_eV": null, "formation_energy_with_fermi_level_in_mid_gap_eV": null}, "structure": {"cell": {"a": 9.283, "b": 12.048, "c": 6.634, "beta": 98.36}, "sites": [["Cd", "4e", 0.0513, 0.1165, 0.1557], ["Cd", "4e", 0.2817, 0.0809, 0.666], ["Cd", "4e", 0.356, 0.692, 0.6305], ["As", "4e", 0.082, 0.6366, 0.8922], ["As", "4e", 0.3931, 0.0877, 0.187], ["O", "4e", 0.0764, 0.2043, 0.5972], ["O", "4e", 0.0787, 0.5669, 0.6697], ["O", "4e", 0.1204, 0.5624, 0.1089], ["O", "4e", 0.2115, 0.7345, 0.8759], ["O", "4e", 0.2644, 0.0761, 0.9812], ["O", "4e", 0.2921, 0.1341, 0.3617], ["O", "4e", 0.47, 0.5383, 0.7518], ["O", "4e", 0.477, 0.6813, 0.3457]], "relaxed_in": "r²SCAN", "starting_structure": "a measured one from the Crystallography Open Database"}, "ground_state": {"method": "r²SCAN", "program": "our DFT code", "energy_above_hull_meV_per_atom": 0, "magnetic_order": "none"}, "notes_on_the_results": {"notes": ["The band edges are HSE06's, by our DFT code, 3.5 eV apart. Aligned by the mean electrostatic potential, HSE06's valence-band top lies 0.76 eV below r²SCAN's, and its conduction-band bottom 0.39 eV above r²SCAN's, whose gap is 2.36 eV with the supercell's settings. Unless it is said below, a deep level stays put while those edges move, so its depth changes by that edge's shift.", "The defect's levels aren't settled, since at a charge of −5 a run didn't finish or didn't settle, and at a charge of −3 the whole cell rearranged. Started from the same rearrangement, the perfect supercell gains nothing that matters in PBEsol, so the rearrangement is the defect's own, and reaches too far for this cell.", "The study goes on without counting those runs of the defect, so none of the numbers below is settled. That leaves no calculated state at a charge of −5, though one there may be stable. It may lie far lower, so any formation energy below may be far too high, and any charge beyond those that were calculated is a guess. As the Fermi level rises through the gap, the defect's charge goes from +3 to +2, then −1, then −2, then −3. (+3/+2) lies 0.45 eV above the valence-band top and 3.06 eV below the conduction-band bottom. (+2/−1) lies 2.24 eV above the valence-band top and 1.26 eV below the conduction-band bottom. It takes more than one electron at once, but there the charge +1 lies 0.00 eV higher and 0 lies 0.03 eV higher, so near that a negative U isn't shown. (−1/−2) lies 3.15 eV above the valence-band top and 0.35 eV below the conduction-band bottom. (−2/−3) lies 3.19 eV above the valence-band top and 0.31 eV below the conduction-band bottom.", "At a charge of −3, one Cd atom nearby moves 2.4 Å towards the site, and then has 5 O at 2.23 to 2.38 Å, while one other Cd atom moves 1.2 Å towards the site, and two O have formed a bond of 1.48 Å. At a charge of −2, with one unpaired electron and 86% of the atoms' spin on two O, one O atom nearby moves 1.3 Å, and then has 1 O at 1.36 Å, while 2 other O atoms move 0.9 to 1.0 Å. At a charge of −1, one O atom nearby moves 1.7 Å, into the empty site, and then has 2 O at 1.46 Å, while one other O atom moves 1.0 Å away from the site. At a charge of +2, with one unpaired electron and 82% of the atoms' spin on two O, one O atom nearby moves 1.6 Å, and then has 1 O at 1.31 Å, while 3 other O atoms move 0.8 to 1.3 Å, and 4 atoms have between them formed 2 O–O bonds of 1.25 to 1.31 Å. At a charge of +3, one O atom nearby moves 1.5 Å, and then has 1 O at 1.25 Å, while 3 other O atoms move 0.8 to 1.4 Å, and 4 atoms have between them formed 2 O–O bonds of 1.24 Å.", "Formation energy, not settled: 4.45 eV with the Fermi level in mid-gap (0.50 eV at the valence-band top and 3.51 eV at the conduction-band bottom), under the conditions of growth that favour the defect most, with a chemical potential, counted from the element at 0 K, of −2.77 eV for As, in equilibrium with O₂ gas at 1000 K and 1 bar and solid CdO from the Materials Project. Under the conditions that favour it least, it costs 2.38 eV more.", "At a charge of −1 the defect can capture a hole from the valence-band top, which frees 2.21 eV. Its luminescence isn't settled, since its levels aren't, so these numbers are only for information. The atoms then move, by 4.2 amu^½ Å in mass-weighted distance, and give 0.77 eV to phonons, so the emission peaks at 1.44 eV. Of that relaxation, 0.30 eV is the correction for the cell's size, mostly for the ions' polarisation beyond it. The motion and its forces are only those within the cell. By the forces that set off that motion, the phonons' mean energy is 52 meV, and so the Huang–Rhys factor is 15. That makes the band 0.47 eV wide at half its height in the cold, and 0.54 eV at 300 K. The two states' parabolas cross 0.67 eV up, which is the classical barrier to capture without light. Any error in HSE06's gap passes into these energies. This capture is at the level (0/−1), 2.21 eV above the valence-band top and 1.29 eV below the conduction-band bottom. That isn't among the levels above, since the state at a charge of 0 misses being stable by 0.03 eV where it comes nearest. In that state, with one unpaired electron and 59% of the atoms' spin on two O, one O atom nearby moves 1.6 Å, into the empty site, and then has 2 O at 1.38 to 1.42 Å, while one other O atom moves 0.9 Å away from the site.", "At a charge of −3 and −5 at least one starting structure didn't settle, or rearranged the whole cell, and is left out. It didn't settle on every site, so a lower one may have been missed. At a charge of −3 or above, the vacancy's holes can bond the anions around it in many ways. So further starting structures brought those anions together, or moved one towards the empty site. The most promising new structures, if any, were also relaxed in r²SCAN, and count where it finds them clearly lower. A still lower one isn't ruled out.", "These further numbers aren't settled. Another state at a charge of −3 isn't counted, since the whole cell rearranged. If it is counted, then by r²SCAN's own states, at +3, +2, +1, 0, −1, −2 and −3, (−1/−3) lies 0.62 eV below the conduction-band bottom."], "on_the_method": {"known_error": "This sort of defect wasn't checked systematically, but donors' levels deeper than 0.1 eV were 0.4 eV from measured ones on average, and anion vacancies' 0.6 eV; formation energies were 0.5 eV off for Schottky and Frenkel pairs, nearly all in halides, and a like calculation of neutral oxygen vacancies was 0.8 eV off."}}, "run_times": {"this_property": ["Our DFT code, r²SCAN single point (52 atoms, 12 k-points): 28 s on 4 vCPUs (AMD EPYC).", "Our DFT code, HSE06 single point with band energies (52 atoms, 12 k-points, bands at 1 k-point): 5.1 min on 32 vCPUs (AMD EPYC).", "Our DFT code, r²SCAN single point with band energies (52 atoms, 45 k-points, bands at 4 k-points): 31 s on 16 vCPUs (AMD EPYC).", "Our DFT code, r²SCAN DFPT Γ-point phonons, permittivity and Born charges with their ground state (52 atoms, 24 k-points, further k-points of its own for the field's response): 10 min on 16 vCPUs (AMD EPYC).", "pydefect, finite-size charge corrections, 75 runs: 2 to 4 s each on 4 vCPUs (AMD EPYC), summing to 3.5 min.", "Its runs, timed or not, include those on the perfect crystal, and any on an element, but not those behind its hull of competing phases."]}}